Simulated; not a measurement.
{"formula": "TlCoCrSe3", "space_group": "P2_1/m", "property": "relaxed structure and formation energy", "method": {"name": "r²SCAN", "program": "our DFT code", "known_error": "On compounds other than oxides and halides in our tests, it missed measured formation enthalpies by 0.06 eV per atom and volumes by 1.6% on average. Its competing phases and elements may have used any of our builds. Put on one zero, their energies agreed within 0.13 meV per atom in nine of ten, but about one magnetic run in fifty ended in another state."}, "notes": ["A learned potential took the relaxation's first steps, and DFT finished it. No distortion of lower symmetry was looked for, except any that an order of spins or orbitals brings, so the crystal may be unstable against one.", "The values with spin–orbit coupling rest on a further run, with no atom moved and the spins started along c. All the others leave it out. In our tests on six compounds, our DFT code and VASP differed by 0.01 eV per atom on average in the coupling's effect on the formation energy.", "The hull is built from a list of measured and predicted phases of these elements, in the same method. Most of those were relaxed by a learned potential and then loosely by DFT, which in a few left the potential's cell as it was.", "In our tests the cohesive energies of 22 transition metals missed by 0.4 eV per atom on average, and a compound carries its elements' errors in proportion.", "Without spin–orbit coupling, which lowers free atoms of Tl, Pb, Bi and Po, the cohesive energy is too high.", "A label such as Se1 counts that element's sites, in the structure's order.", "Our list of phases has no other structure of this formula, so none was compared.", "Its gap is called direct or indirect in the zone of the magnetic cell, which is twice as large as the crystal's primitive cell and folds its bands.", "r²SCAN's large moments can open a gap in a chalcogenide or pnictide of Fe, Co or Ni that is really a metal, as FeSe is, though a real gap may also be over twice as wide.", "r²SCAN can choose the wrong magnetic order, or give one to a crystal that really has none."], "caution": "Some of these results are doubtful; see the notes after them.", "values": {"formation_energy_eV_per_atom": -0.565, "energy_above_hull_meV_per_atom": 18, "cohesive_energy_eV_per_atom": 3.54, "band_gap_eV": 0.36, "gap_is_direct": false, "least_direct_gap_eV": 0.52, "density_g_per_cm3": 6.38, "volume_Å3_per_atom": 23.94, "magnetic_order": "antiferromagnetic", "kind_of_order_is_decided_in_this_method": true, "net_moment_μB_per_formula_unit": 0.0, "formation_energy_with_spin_orbit_eV_per_atom": -0.539, "band_gap_with_spin_orbit_eV": 0.31, "dimensions_of_bonding": 3, "is_polar": false, "nearest_neighbours_Å": {"Co–Se": 2.36, "Cr–Se": 2.5, "Tl–Se": 3.24}, "neighbours": {"Tl": "7 Se at 3.24 to 3.56 Å", "Co": "4 Se (1 at 2.36, 2 at 2.41 and 1 at 2.43 Å) and 2 Co at 2.73 Å [CoSe₄ tetrahedron, angles 105 to 114°]", "Cr": "6 Se at 2.50 to 2.69 Å [CrSe₆ octahedron, angles 84 to 96°]", "Se1": "3 Cr (1 at 2.50 and 2 at 2.56 Å) and 2 Tl at 3.24 Å", "Se2": "3 Co (2 at 2.41 and 1 at 2.43 Å), 1 Cr at 2.69 Å and 2 Tl at 3.56 Å", "Se3": "1 Co at 2.36 Å, 2 Cr at 2.59 Å and 3 Tl (2 at 3.34 and 1 at 3.36 Å)"}, "shortest_distances_of_other_pairs_Å": {"Co–Cr": 3.19, "Cr–Cr": 3.71, "Tl–Tl": 3.81, "Tl–Co": 3.87}, "lowest_mixture_of_other_formulas": [{"formula": "TlCrSe2", "space_group": "P-3m1", "share_of_atoms": 0.667, "formation_energy_eV_per_atom": -0.723, "structure_is_by_analogy": true}, {"formula": "CoSe", "space_group": "F-43m", "share_of_atoms": 0.333, "formation_energy_eV_per_atom": -0.304, "structure_is_by_analogy": true}], "energy_above_that_mixture_meV_per_atom": 18}, "structure": {"cell": {"a": 8.498, "b": 3.814, "c": 10.175, "beta": 119.4}, "sites": [["Tl", "2e", 0.0181, 0.25, 0.2407], ["Co", "2e", 0.5294, 0.25, 0.6056], ["Cr", "2e", 0.4688, 0.25, 0.1418], ["Se", "2e", 0.3317, 0.25, 0.8609], ["Se", "2e", 0.6654, 0.25, 0.4442], ["Se", "2e", 0.7423, 0.25, 0.8659]], "relaxed_in": "r²SCAN", "before_relaxation": {"source": "a calculated one from the Alexandria database", "space_group": "P2_1/m", "cell": {"a": 8.19, "b": 3.66, "c": 9.753, "beta": 112.6}, "sites": [["Tl", "2e", 0.0035, 0.25, 0.2814], ["Co", "2e", 0.5215, 0.25, 0.6012], ["Cr", "2e", 0.4723, 0.25, 0.166], ["Se", "2e", 0.3395, 0.25, 0.8822], ["Se", "2e", 0.673, 0.25, 0.4359], ["Se", "2e", 0.7413, 0.25, 0.84]]}}, "notes_on_the_results": {"notes": ["The crystal's relaxation moved far from the starting structure.", "Through its 7 Se, Tl shares faces with 2 Tl, edges with 2 Tl, 3 Co and 4 Cr, and corners with 3 Co and 6 Cr. Through its 4 Se, Co shares edges with 3 Tl, 2 Co and 2 Cr, and corners with 3 Tl, 2 Co (Co–Se–Co 105°) and 1 Cr. Through its 6 Se, Cr shares edges with 4 Tl, 2 Co and 4 Cr, and corners with 6 Tl and 1 Co.", "The formation energy is relative to hcp Tl, ferromagnetic fcc Co (lower in r²SCAN than its usual form), antiferromagnetic bcc Cr and trigonal Se.", "Spin–orbit coupling changes the gap by at most a third, and on average narrows the direct gaps by under a third of the least one, so the bands are taken not to be inverted by it. Its band edges weren't searched for again with spin–orbit coupling, so its gap with that may be too wide."]}, "run_times": {"relaxation_and_ground_state": ["The learned potential PET-OMat, first guess at the structure, which DFT may not use (12 atoms): 9 s on 4 vCPUs (Intel Xeon).", "Our DFT code, r²SCAN single point (12 atoms, 40 k-points, spin-polarised): 43 s on 4 vCPUs (Intel Xeon).", "Our DFT code, r²SCAN single point, 50 runs (light settings): from 9 s (12 atoms, 168 k-points, spin-polarised) to 83 s (24 atoms, 100 k-points, spin-polarised) on 16 vCPUs, summing to 31 min.", "Our DFT code, r²SCAN relaxation, 11 runs (spin-polarised): from 21 s (24 atoms, 36 k-points, 7 steps) to 3.5 min (12 atoms, 144 k-points, 22 steps) on 16 vCPUs, summing to 16 min.", "Our DFT code, r²SCAN single point with band energies, 4 runs (24 atoms, spin-polarised): from 36 s (24 k-points, bands at 13 k-points) to 2.2 min (80 k-points, bands at 79 k-points) on 16 vCPUs (Intel Xeon), summing to 4.9 min.", "Our DFT code, r²SCAN+SOC single point with band energies (24 atoms, 24 k-points, bands at 13 k-points): 1.9 min on 16 vCPUs (Intel Xeon).", "Together these used 14 vCPU-hours."]}}